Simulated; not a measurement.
{"material": "amorphous SiO₂/largely crystalline HfO₂ with an oxide layer of U, at 3.6×10¹⁴ cations/cm²", "family": "thinner and thicker dipole layers between amorphous silica and largely crystalline hafnia", "design": {"dopant": "U", "codopant": null, "share": 50, "cations": 4}, "added_cations_1e14_per_cm2": {"U": 3.63}, "method": "Learned potentials made this structure. NEP89 quenched the two films, and PET-MAD relaxed them, and then, with every mass set to 25 u, melted the middle of the stack at 5000 K, held it at 3200 K for 4.5 ps, cooled it to 1400 K in 9 ps and then to 100 K, and relaxed it. r²SCAN at 500 eV (PAW, Γ point, dipole correction) then relaxed it for up to 12 steps, towards 0.12 eV/Å. Atoms tagged 0 stayed where the potentials put them, and those tagged 2 moved as one body. The undoped stacks' and crystalline oxides' values were calculated beforehand in the DFT code, with the same PAW files. A threshold shift is the vacuum step of a blank, which is the same stack with a layer of HfO₂, less this stack's. The blank's layer has as many cations as this one. What HSE06 adds to the blank is taken from a blank with eight. No cell was tested for whether bonds still join the silica to the hafnia.", "check_against_measurements": "At this dose the method failed its check. With La, Al and Y, mean shifts from the blank were 0.165 V off, where predicting no shift gives 0.166, though the three came out in the measured order. From the stack with no layer, which wasn't the check's zero, they were 0.05 V off. The measured values were interpolated or scaled from other doses, and the other elements and quantities are unchecked at this one. No measured shift was compared for U.", "limits": "There is no silicon channel, gate metal or fixed charge, and the layer was put at the interface by hand. The potentials have no explicit long-range electrostatics. PET-MAD's energies favour large dipoles more than r²SCAN's do, so it probably exaggerates differences between layers. The slab's free faces can set its gap. The melt's height is fixed by an assumed volume for each oxide, which the added thickness mostly repeats.", "note": "This is one small glass. Its step scatters from glass to glass by 0.6 to 1.2 V, depending on the layer, so only the mean of many is a prediction. A state's shares are as the DFT code divides it among the atoms, and another division would give other shares.", "zero_of_the_shifts": "The blank only adds HfO₂ to HfO₂, which should shift nothing, yet its vacuum step lies 0.21 ± 0.05 V from that of the stack with no layer, for an unknown cause. So the zero of these shifts is unsure by about that much, and those from the blank were mostly more negative than the measured ones.", "threshold_shift_of_all_cells_V": {"mean": -0.295, "standard_error": 0.068, "cells": 122, "mean_from_the_stack_with_no_layer": -0.094}, "r2SCAN": {"vacuum_step_hafnia_less_silica_eV": 0.138, "slab_gap_eV": 0.31, "highest_filled_state_shares": {"Si": 0.0, "O": 0.95, "Hf": 0.05, "U": 0.0}, "lowest_empty_state_shares": {"Si": 0.0, "O": 0.12, "Hf": 0.0, "U": 0.88}, "threshold_shift_V": -1.473, "largest_force_left_eV_per_angstrom": 0.154, "dopants": {"U": {"effective_coordination_number": 4.54, "oxygen_bond_angstrom": 2.031, "share_of_its_oxygens_on_Si": 0.25, "share_of_its_oxygens_on_Hf": 0.7}}, "Si_O_Si_bridges": 41, "oxygens_on_one_Si": 14, "O_O_bonds": 0}, "structure_from_the_learned_potentials": {"cell_angstrom": [10.5, 10.5, 29.0], "elements": "Si O O Si Si O O O O Si O O O Si O Si O Si O O O O Si O Si Si Si Si O O Si O O O Si Si Si Si O O O O Si O O O Si O O O O O O O O Si O O O O O O O O O Si O Si O Si O Si O O O Hf O O Hf O Hf Hf Hf O O Hf Hf O Hf O O O Hf O Hf O O O O O Hf Hf O O Hf O Hf O O O O O O Hf Hf O O Hf O O O O O Hf O Hf O O O Hf O Hf O O O Hf Hf O O Hf O O O O O O O U O U O O O O U O O U O O", "tags": "0111101011101010110111000111001100110100100001010011111111011110001000012122112121212112222112111121222122111121111221221211222222122112121121211111111111111111", "positions_angstrom": [[6.169, 8.598, 8.714], [10.297, 0.417, 12.528], [9.791, 3.074, 10.222], [3.544, 0.374, 12.806], [7.609, 6.184, 12.145], [3.147, 6.063, 6.955], [1.73, 6.91, 11.91], [7.966, 6.501, 6.212], [5.4, 8.257, 10.101], [7.168, 8.456, 13.886], [2.152, 10.155, 13.246], [3.481, 0.656, 8.375], [7.963, 7.061, 13.477], [1.668, 5.991, 7.645], [5.917, 8.365, 12.829], [1.436, 3.488, 6.346], [3.322, 5.448, 16.367], [2.232, 2.425, 16.021], [7.749, 8.847, 8.906], [4.609, 3.821, 11.342], [4.991, 1.44, 10.324], [4.12, 9.82, 11.736], [9.06, 3.06, 6.692], [9.16, 4.525, 7.336], [2.323, 1.757, 8.562], [9.223, 3.467, 11.74], [4.554, 5.319, 11.905], [2.58, 7.098, 10.479], [2.502, 4.258, 5.333], [5.231, 5.897, 5.555], [8.707, 7.782, 9.677], [8.633, 4.966, 11.873], [0.892, 1.212, 9.084], [1.892, 6.64, 9.125], [5.544, 9.135, 11.471], [0.098, 4.134, 14.378], [6.396, 6.218, 6.699], [4.934, 1.553, 15.21], [6.425, 4.864, 7.636], [9.197, 1.808, 7.725], [6.565, 8.624, 15.369], [5.918, 7.503, 7.555], [6.14, 3.351, 7.059], [2.119, 2.193, 7.01], [5.834, 2.175, 8.129], [2.866, 2.85, 9.639], [3.899, 4.96, 5.982], [3.934, 6.291, 10.737], [10.445, 3.09, 5.751], [4.702, 3.563, 6.31], [0.117, 8.61, 13.52], [3.103, 1.758, 12.07], [9.948, 8.459, 10.506], [3.473, 5.389, 13.111], [6.076, 5.677, 12.234], [3.887, 2.494, 10.861], [4.689, 0.61, 13.892], [9.082, 0.591, 10.042], [7.493, 2.953, 6.177], [0.803, 5.512, 13.891], [7.788, 7.087, 10.806], [2.322, 8.717, 10.385], [5.762, 8.19, 20.011], [9.209, 6.753, 8.543], [0.376, 6.528, 6.724], [5.028, 0.92, 8.793], [6.682, 10.209, 11.19], [9.854, 1.72, 9.207], [5.696, 10.062, 8.293], [9.309, 6.097, 7.094], [1.32, 4.409, 7.706], [2.142, 6.27, 13.434], [7.47, 10.1, 21.849], [9.158, 8.794, 20.022], [2.217, 2.365, 23.615], [5.721, 3.736, 22.14], [4.14, 9.65, 18.561], [7.389, 9.144, 18.127], [3.972, 6.32, 23.242], [0.19, 4.113, 17.956], [2.22, 3.735, 22.142], [5.703, 9.288, 17.052], [9.22, 8.987, 22.142], [9.434, 6.374, 19.227], [5.723, 5.175, 23.666], [9.128, 10.32, 18.385], [0.508, 7.614, 19.539], [7.469, 7.575, 21.658], [0.472, 6.322, 23.242], [0.468, 7.574, 21.658], [9.22, 7.616, 23.616], [2.444, 7.405, 14.501], [0.596, 2.768, 19.316], [5.722, 10.425, 23.665], [2.084, 6.995, 16.476], [9.547, 9.714, 16.219], [9.257, 3.506, 20.029], [2.213, 1.02, 19.633], [2.218, 7.615, 23.618], [7.867, 3.855, 17.654], [2.22, 8.986, 22.144], [7.472, 6.321, 23.242], [3.965, 7.574, 21.659], [8.629, 0.912, 19.889], [0.471, 1.072, 23.24], [0.47, 10.099, 21.852], [7.652, 2.532, 19.373], [5.786, 3.231, 19.981], [4.979, 0.537, 16.466], [2.251, 8.783, 20.081], [0.467, 2.323, 21.656], [1.585, 0.93, 15.808], [0.178, 1.177, 18.128], [9.336, 5.373, 17.422], [7.964, 2.678, 16.027], [9.22, 10.425, 23.666], [3.964, 2.323, 21.656], [8.291, 0.525, 11.848], [0.472, 4.851, 21.853], [2.221, 10.424, 23.666], [4.623, 7.596, 17.317], [5.718, 2.366, 23.611], [2.21, 3.787, 20.022], [3.89, 7.722, 19.402], [2.223, 5.173, 23.667], [3.971, 1.072, 23.24], [9.218, 2.366, 23.612], [3.971, 4.85, 21.852], [5.718, 7.616, 23.614], [9.221, 3.737, 22.14], [7.247, 6.36, 17.882], [7.471, 1.073, 23.239], [3.97, 10.099, 21.852], [3.654, 2.536, 15.244], [0.166, 6.625, 16.598], [5.72, 8.987, 22.141], [4.006, 3.555, 19.098], [7.466, 2.326, 21.655], [6.152, 5.429, 15.326], [7.601, 7.564, 19.461], [9.222, 5.175, 23.666], [0.375, 9.166, 18.346], [7.472, 4.852, 21.85], [2.12, 6.826, 18.579], [8.145, 9.753, 13.554], [4.47, 5.548, 18.956], [5.074, 3.519, 17.424], [10.303, 10.442, 14.677], [2.535, 2.554, 17.633], [5.333, 5.515, 16.956], [8.035, 2.423, 12.099], [9.273, 4.306, 15.354], [7.833, 1.334, 17.514], [9.348, 1.625, 14.968], [0.907, 9.173, 11.813], [1.234, 3.434, 15.276], [6.331, 2.332, 15.026], [2.185, 10.445, 18.121], [2.33, 9.109, 16.739], [10.321, 3.367, 12.949]]}, "structure_after_r2SCAN": {"cell_angstrom": [10.5, 10.5, 29.0], "elements": "Si O O Si Si O O O O Si O O O Si O Si O Si O O O O Si O Si Si Si Si O O Si O O O Si Si Si Si O O O O Si O O O Si O O O O O O O O Si O O O O O O O O O Si O Si O Si O Si O O O Hf O O Hf O Hf Hf Hf O O Hf Hf O Hf O O O Hf O Hf O O O O O Hf Hf O O Hf O Hf O O O O O O Hf Hf O O Hf O O O O O Hf O Hf O O O Hf O Hf O O O Hf Hf O O Hf O O O O O O O U O U O O O O U O O U O O", "tags": "0111101011101010110111000111001100110100100001010011111111011110001000012122112121212112222112111121222122111121111221221211222222122112121121211111111111111111", "positions_angstrom": [[6.169, 8.598, 8.714], [10.381, 0.369, 12.479], [9.817, 3.08, 10.181], [3.596, 0.244, 12.816], [7.695, 6.124, 12.118], [3.147, 6.063, 6.955], [1.877, 6.96, 11.846], [7.966, 6.501, 6.212], [5.436, 8.226, 10.104], [7.264, 8.384, 13.848], [2.175, 10.036, 13.235], [3.481, 0.656, 8.375], [8.032, 6.975, 13.46], [1.668, 5.991, 7.645], [5.988, 8.299, 12.807], [1.436, 3.488, 6.346], [3.793, 5.316, 16.12], [2.556, 2.412, 15.862], [7.749, 8.847, 8.906], [4.66, 3.746, 11.321], [4.998, 1.387, 10.332], [4.134, 9.716, 11.704], [9.06, 3.06, 6.692], [9.16, 4.525, 7.336], [2.323, 1.757, 8.562], [9.318, 3.435, 11.726], [4.643, 5.262, 11.816], [2.701, 7.089, 10.407], [2.502, 4.258, 5.333], [5.231, 5.897, 5.555], [8.708, 7.784, 9.661], [8.752, 4.94, 11.86], [0.892, 1.212, 9.084], [1.892, 6.64, 9.125], [5.603, 9.101, 11.475], [0.349, 4.065, 14.269], [6.396, 6.218, 6.699], [5.158, 1.293, 15.146], [6.425, 4.864, 7.636], [9.197, 1.808, 7.725], [6.69, 8.448, 15.341], [5.918, 7.503, 7.555], [6.14, 3.351, 7.059], [2.119, 2.193, 7.01], [5.834, 2.175, 8.129], [2.861, 2.804, 9.689], [3.899, 4.96, 5.982], [4.019, 6.211, 10.618], [10.445, 3.09, 5.751], [4.702, 3.563, 6.31], [0.15, 8.501, 13.259], [3.171, 1.659, 12.124], [9.98, 8.471, 10.421], [3.569, 5.368, 13.014], [6.161, 5.607, 12.159], [3.9, 2.426, 10.893], [4.755, 0.316, 13.892], [9.098, 0.595, 10.066], [7.493, 2.953, 6.177], [0.904, 5.475, 13.697], [7.843, 7.069, 10.807], [2.386, 8.715, 10.276], [6.06, 8.049, 19.826], [9.209, 6.753, 8.543], [0.376, 6.528, 6.724], [5.028, 0.92, 8.793], [6.708, 10.205, 11.203], [9.854, 1.72, 9.207], [5.696, 10.062, 8.293], [9.309, 6.097, 7.094], [1.32, 4.409, 7.706], [2.254, 6.254, 13.355], [7.78, 9.987, 21.708], [9.458, 8.74, 19.874], [2.527, 2.252, 23.474], [6.031, 3.623, 21.998], [4.398, 9.474, 18.515], [7.687, 9.127, 18.042], [4.282, 6.207, 23.101], [0.495, 3.779, 17.82], [2.53, 3.622, 22.001], [5.921, 9.114, 17.067], [9.53, 8.874, 22.001], [9.706, 6.301, 19.027], [6.033, 5.062, 23.525], [9.454, 10.257, 18.249], [0.8, 7.502, 19.41], [7.779, 7.462, 21.517], [0.782, 6.208, 23.101], [0.778, 7.46, 21.517], [9.53, 7.503, 23.474], [2.595, 7.351, 14.432], [0.782, 2.456, 19.291], [6.032, 10.312, 23.524], [2.569, 6.883, 16.421], [9.744, 9.648, 16.071], [9.552, 3.549, 19.918], [2.445, 0.885, 19.551], [2.527, 7.502, 23.476], [8.121, 3.866, 17.654], [2.53, 8.872, 22.002], [7.782, 6.208, 23.1], [4.275, 7.46, 21.518], [9.409, 1.059, 19.69], [0.78, 0.959, 23.099], [0.78, 9.986, 21.711], [7.991, 2.515, 19.269], [6.1, 3.148, 19.859], [5.134, 0.336, 16.447], [2.522, 8.653, 19.933], [0.776, 2.21, 21.515], [1.791, 0.971, 15.477], [0.613, 0.973, 17.803], [9.805, 5.158, 17.328], [8.036, 2.757, 15.93], [9.53, 10.312, 23.524], [4.274, 2.21, 21.515], [8.321, 0.509, 11.889], [0.782, 4.738, 21.711], [2.531, 10.311, 23.525], [4.773, 7.414, 17.204], [6.028, 2.253, 23.47], [2.443, 3.568, 19.877], [4.165, 7.513, 19.343], [2.533, 5.06, 23.526], [4.281, 0.959, 23.099], [9.528, 2.253, 23.47], [4.281, 4.737, 21.711], [6.028, 7.503, 23.472], [9.531, 3.624, 21.999], [7.399, 6.389, 17.695], [7.781, 0.96, 23.097], [4.28, 9.986, 21.711], [3.982, 2.406, 15.092], [0.662, 6.373, 16.501], [6.03, 8.874, 22.0], [4.274, 3.39, 19.028], [7.776, 2.212, 21.514], [6.834, 4.589, 15.441], [7.914, 7.49, 19.324], [9.532, 5.062, 23.524], [0.657, 9.022, 18.17], [7.781, 4.739, 21.709], [2.413, 6.656, 18.504], [8.219, 9.676, 13.508], [4.739, 5.37, 18.847], [5.39, 3.36, 17.335], [10.595, 10.482, 14.642], [2.895, 2.38, 17.455], [5.736, 5.31, 16.86], [8.127, 2.414, 12.128], [9.573, 4.188, 15.29], [8.123, 1.353, 17.474], [9.474, 1.54, 14.919], [0.961, 9.133, 11.693], [1.597, 3.462, 15.097], [6.615, 1.878, 14.888], [2.486, 10.319, 18.02], [2.61, 9.053, 16.57], [10.485, 3.281, 12.868]]}, "run_times": ["melt and quench of 2 cells with the learned potential PET-MAD, 64 runs (160 atoms): 1,976 to 4,891 s each on 4 vCPUs (AMD EPYC, Intel Xeon).", "r²SCAN relaxation, 128 runs (160 atoms): 357 to 4,882 s each on 16 vCPUs (AMD EPYC, Intel Xeon).", "HSE06 single point, 4 runs (160 atoms): 571 to 777 s each on 16 vCPUs (AMD EPYC)."]}